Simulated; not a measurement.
{"formula": "Sr2VN3", "space_group": "C2/c", "property": "point defect", "of": {"defect": "Si on V's site"}, "method": {"name": "r²SCAN supercell at one k-point, searched from several starting structures in PBEsol, relaxed in VASP, given its energies by single points in our DFT code, corrected for its size, and set against HSE06's band edges", "program": "VASP 6.6.1 for the supercells' structures, with our DFT code for their energies, our DFT code for the band edges and the permittivity, and pydefect 0.10.1 for the correction", "known_error": "Twenty-four acceptors' levels were 0.26 eV from measured ones on average, and mostly too deep, and localised holes were up to 0.8 eV too deep; formation energies were 0.5 eV off for Schottky and Frenkel pairs, nearly all in halides, and a like calculation of neutral oxygen vacancies was 0.8 eV off. All those tests but the oxygen vacancies' had VASP's energies for the supercells, and not our DFT code's. The cells weren't relaxed again in our DFT code, which would usually change the energies only slightly. A capture's relaxation and emission peak are more sensitive to that."}, "notes": ["Charges from +1 to −1 were calculated, in a supercell of 72 atoms whose images lie 10.2 Å apart. There, at one mean-value k-point, away from Γ, VASP relaxed eight defect structures with PBEsol, and then, with r²SCAN, the best at each charge that the defect held. A relaxation stops, often at its first step in the second functional, once it is predicted to gain under 4 meV more in the first or 8 meV in the second, and that gain is counted. One that runs out of steps may have up to 50 meV left. The size correction (after Kumagai and Oba) uses a static permittivity of 15 to 25 by axis.", "The remaining notes are on the crystal's structure and ground state.", "The gap in r²SCAN is typically 20 to 30% too narrow, by our tests."], "caution": "Some of these results are doubtful; see the notes after them.", "structure": {"cell": {"a": 5.703, "b": 10.987, "c": 12.296, "beta": 90.75}, "sites": [["Sr", "8f", 0.2456, 0.1109, 0.4228], ["Sr", "8f", 0.2464, 0.1973, 0.8539], ["V", "8f", 0.2449, 0.4978, 0.3359], ["N", "4e", 0, 0.0237, 0.25], ["N", "4e", 0, 0.5516, 0.25], ["N", "8f", 0.2239, 0.3399, 0.3666], ["N", "8f", 0.2394, 0.0894, 0.0467]], "relaxed_in": "r²SCAN", "starting_structure": "a calculated one from the Materials Project"}, "values": {"host_band_gap_eV": 2.54, "stable_charges": null, "transition_levels": [{"charges": "0/-1", "above_valence_band_eV": null, "below_conduction_band_eV": null}], "formation_energy_with_fermi_level_at_valence_band_top_eV": {"+1": null, "0": 0.88, "-1": 1.55}, "formation_energy_with_fermi_level_in_mid_gap_eV": 0.28, "growth_for_these_energies": {"favours_the_defect": "most", "chemical_potentials_from_elements_at_0_K_eV": {"Si": -2.72, "V": -3.46}, "in_equilibrium_with": ["N₂ gas at 1000 K and 1 bar", "solid Sr₅Si₂N₆ from the Materials Project", "solid SrSiN₂ from the Materials Project"]}, "unpaired_electrons": {"0": 1, "-1": 0}, "capture_of_a_carrier": {"charge_before": 0, "captures": "electron", "zero_phonon_line_eV": 1.87, "relaxation_energy_eV": 0.46, "mean_phonon_energy_meV": 62, "huang_rhys_factor": 7.5, "classical_barrier_to_nonradiative_capture_eV": 1.07, "emission_peak_if_radiative_eV": 1.41, "emission_width_at_300_K_eV": 0.44}}, "ground_state": {"method": "r²SCAN", "program": "our DFT code", "energy_above_hull_meV_per_atom": 0, "magnetic_order": "none"}, "notes_on_the_results": {"notes": ["Aligned by the mean electrostatic potential, HSE06's valence-band top lies 0.40 eV below r²SCAN's, and its conduction-band bottom 0.28 eV above r²SCAN's, whose gap is 1.85 eV with the supercell's settings. Unless it is said below, a deep level stays put while those edges move, so its depth changes by that edge's shift.", "The formation energies and levels are from single points in our DFT code with r²SCAN, at the same k-point, on the structures that VASP relaxed: the perfect cell's and the defect's at charges of +1, 0 and −1, and also as the trapped hole distorts it. The elements' energies are our DFT code's too, as the chemical potentials are. The structures, the spins, the orbitals that decide which states count and the relaxation that follows a capture are VASP's. So are r²SCAN's own gap and band edges above.", "At the level (0/−1) the hole is localised on a single N (one with 1 Si and 5 Sr neighbours). Its energy is taken from the orbital that it empties, in the distorted cell with that orbital filled, since r²SCAN would spread it out, and moves with the valence-band top from r²SCAN to HSE06. It isn't known whether the defect can turn positive, since no starting structure put a second hole into the first one's distortion.", "At a charge of −1, it has 4 N at 1.73 to 1.78 Å, where V had 4 N at 1.76 to 1.84 Å. At a charge of 0 the defect has the localised hole. 44% of its orbital is on one N, with 17% on another N nearby. The first N's bond to Si, of 1.74 Å, hardly changes, and its 5 bonds to Sr, of 2.56 to 2.93 Å, lengthen by between 0.02 and 0.18 Å.", "At a charge of 0 the defect can capture an electron from the conduction-band bottom, which frees 1.87 eV. The atoms then move, by 2.2 amu^½ Å in mass-weighted distance, and give 0.46 eV to phonons, so the emission peaks at 1.41 eV. Of that relaxation, 0.19 eV is the correction for the cell's size, mostly for the ions' polarisation beyond it. The motion and its forces are only those within the cell. By the forces that set off that motion, the phonons' mean energy is 62 meV, and so the Huang–Rhys factor is 7.5. That makes the band 0.40 eV wide at half its height in the cold, and 0.44 eV at 300 K. The two states' parabolas cross 1.1 eV up, which is the classical barrier to capture without light. Any error in HSE06's gap passes into these energies. Stiff modes rule the phonons' mean energy, so the Huang–Rhys factor is a lower bound. In our tests in GaN, this method's emission peaks were 0.15 to 0.9 eV too low.", "N₂ is taken as no richer than at 1000 K and 1 bar, and all else is at 0 K. With the Fermi level less than 0.99 eV below the conduction-band bottom its energy is below zero, so it would form until it had pushed the Fermi level back.", "At a charge of +1, where it isn't stable, the last carriers may be the band's own, which only so small a cell holds near the defect. Only the nearest neighbours are listed, so longer bonds may be left out. HSE06 often makes so wide a gap too narrow, by a few tenths of an eV or, in the widest, by over 2 eV, so levels may lie further from one edge or both than is given, and one just inside the true gap may be missed. The edges' error also passes into the formation energies of charged states, and of those with a shallow or localised carrier.", "With two or more holes, this defect may have a lower structure than the search found, since the atoms around it can then bond or move in more ways than were tried. So the values that this is likeliest to change aren't given, and the others are for the structures that were found."]}, "run_times": {"this_property": ["Our DFT code, r²SCAN single point, 6 runs: from 16 s (24 atoms, 30 k-points) to 1.8 min (72 atoms, 1 k-point, spin-polarised) on 4 vCPUs, summing to 5.7 min.", "Our DFT code, HSE06 single point with band energies (24 atoms, 30 k-points, bands at 5 k-points): 4.6 min on 16 vCPUs (AMD EPYC).", "Our DFT code, r²SCAN single point with band energies (24 atoms, 75 k-points, bands at 4 k-points): 12 s on 16 vCPUs (AMD EPYC).", "Our DFT code, r²SCAN single point with band energies (24 atoms, 75 k-points, bands at 13 k-points): 3.2 min on 4 vCPUs (Intel Xeon).", "Our DFT code, r²SCAN DFPT Γ-point phonons, permittivity and Born charges with their ground state (24 atoms, 48 k-points, further k-points of its own for the field's response): 99 s on 16 vCPUs (AMD EPYC).", "pydefect, finite-size charge corrections, 16 runs: 2 to 4 s each on 4 vCPUs (AMD EPYC), summing to 43 s.", "Its runs, timed or not, include those on the perfect crystal, and any on an element, but not those behind its hull of competing phases."]}}